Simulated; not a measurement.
{"formula": "LaRh2Ge2", "space_group": "I4/mmm", "property": "barrier to an atom's migration", "of": {"atom": "La", "mechanism": "vacancy", "path": "the easiest"}, "method": {"name": "r²SCAN in a supercell, on paths from nudged elastic bands in the learned potential PET-MAD", "program": "Our DFT code, with UPET 0.3.1 and ASE 3.30 for the paths", "known_error": ""}, "notes": ["The barrier is the least energy, above the lowest form of one isolated vacancy, at which the hops that were found join into an endless path. The energy to make the vacancy, its binding to other defects, and zero-point motion are left out.", "The supercell has 45 atoms and repeats every 10.4 Å, with the crystal's lattice held. The vacancy is neutral, since the crystal is a metal.", "The potential's own figures and the size corrections come from structures that the learned potential PET-MAD relaxed and DFT didn't. The potential was trained on r²SCAN.", "Each energy has its own size correction, for the strain between the defect and its periodic copies, which the potential finds in a cell of 270 atoms.", "Fixed settings of the search for hops, unless a run says otherwise: BFGS relaxes the defect's forms to 0.015 eV/Å or for 150 steps, whichever comes first. Each hop is first relaxed halfway along, in up to 5 of the roomiest ways past the atoms in between. Only hops that may bear on a barrier, and a few more, get a band, by one of those ways. Another way gets one only if its middle lies below that band's top, so a lower way can be missed. A band starts with 5 to 9 images between its ends, and has springs of 1 eV/Å² and the improved tangent. FIRE moves it to 0.3 eV/Å or for 25 steps, and then, with its top image climbing and looser limits for the others, to 0.04 eV/Å or for 80 steps. A band that passes a resting place is split there. A top image that hasn't settled is then moved on its own, by BFGS. A hop is given up if its ends relax to other places, if over 0.12 eV/Å is left on its top image, or if an atom jumps over 2.2 Å between images. In a larger cell BFGS relaxes each form and saddle to 0.01 eV/Å or for 110 steps, with a saddle kept from moving along its unstable mode, or along its band if none is found. It counts as lost there if its fastest atom's distance to one of its 4 nearest neighbours changes by over 0.3 Å. Any band still running 120 minutes into the search is stopped, and so is any relaxation at 180 minutes.", "Fixed settings of the denser bands in PET-MAD: up to 12 hops that still have no saddle, and may decide the easiest path or the barrier that was asked for, get such bands from two starts, and keep the lower. Those have 7 to 35 images between their ends, whatever number the run has set, and springs of 5 eV/Å². FIRE moves them whole for up to 250 steps, and only then do their top images climb, by BFGS. They are given up 220 minutes into the search, and in this potential the search's other two limits on time are 180 minutes longer than usual.", "Fixed settings of DFT's correction of a hop: it takes up to 10 quasi-Newton steps, which start from the potential's force constants and move no atom over 0.2 Å. They end once the next is predicted to change the energy by under 0.02 eV, or 0.06 after the last that is allowed, and that change is added. A saddle whose first forces reach 0.15 eV/Å (rms) is also tested by a step off it, if any step is left."], "caution": "Some of these results are doubtful; see the notes after them.", "values": {"barrier_eV": 3.29, "path_crosses_the_crystal": "in the ab plane", "hops_calculated_in_DFT": [{"between": "two La sites", "length_Å": 4.19, "direction": "along a", "saddle_above_the_lowest_form_eV": 3.29}], "neighbours_of_the_moving_atom": {"at_the_limiting_saddle": "4 Ge at 2.83 Å and 2 Rh at 2.90 Å", "nearest_other_atom_there": "Rh at 4.07 Å", "nearest_Ge_there_had_they_not_moved": "2.50 Å", "nearest_Ge_when_it_is_on_its_lattice_site": "8 at 3.26 Å"}, "size_correction_in_the_barrier_eV": 0.16, "by_the_learned_potential_alone": {"barrier_eV": 3.56, "energies_along_the_limiting_hop_without_size_correction_eV": [0.0, 0.38, 1.57, 2.89, 3.4, 2.87, 1.51, 0.38, 0.0], "limiting_hop_bows_by_Å": 0.0}}, "structure": {"cell": {"a": 4.19, "c": 10.648}, "sites": [["La", "2a", 0, 0, 0], ["Rh", "4d", 0, 0.5, 0.25], ["Ge", "4e", 0, 0, 0.3714]], "relaxed_in": "r²SCAN", "starting_structure": "a calculated one from the Materials Project"}, "ground_state": {"method": "r²SCAN", "program": "our DFT code", "energy_above_hull_meV_per_atom": 0, "magnetic_order": "none"}, "repeats": [{"of": "a search for hops corrected by DFT", "report": ["Barrier for La by vacancies, with the same supercell, vacancy and saddle calculated again in VASP: 3.31 eV. For the vacancy, DFT's energy is that of a structure which the potential relaxed and DFT didn't, since DFT's forces on it were already small. The barrier includes the same +0.16 eV for the cell's size, from structures that the potential relaxed and DFT didn't.", "Only the lowest vacancy and the limiting saddle were repeated. The hops, and any correction for the cell's size, come from structures that the potential relaxed and DFT didn't."]}], "notes_on_the_results": {"notes": ["For the vacancy, DFT's energy is that of a structure which the potential relaxed and DFT didn't, since DFT's forces on it were already small. Only hops between La's own sites were tried, though in an alloy a path through another element's may be lower.", "On the potential's vacancy and saddle, r²SCAN found forces of 0.13 eV/Å (rms). Relaxing the saddle in r²SCAN moved atoms by up to 0.06 Å. That took 2 steps for the saddle.", "No barrier is given for all three directions, since the search in the learned potential found no path in all three directions among the hops of up to 6.3 Å that it screened. It dropped 2 of those, for lying over about 5 eV halfway or for sliding to another resting place. Longer hops weren't tried.", "The potential's own barrier is rough, as any over 3 eV is, since a potential learns few cells that are so squeezed.", "In the supercell the potential has 3.40 eV for the saddle that limits its own easiest path, and on the same structures, with no atom moved, a second potential, PET-OMat, has 3.36 eV.", "The search follows a limited number of forms and hops, and can miss a lower path. Of 3 candidate hops, 1 was followed to a saddle.", "The remaining notes are on the crystal's structure and ground state.", "Learned potentials relaxed some other structures of this formula and put them higher, and DFT didn't calculate them, so one may still be lower."]}, "run_times": {"this_property": ["The learned potential PET-MAD, relaxations and nudged elastic bands for a vacancy's hops, then single points of the smaller cell in PET-OMat (44 atoms, at least 1 path, minima and saddles relaxed again with 269 atoms): 50 s on 16 vCPUs (Intel Xeon).", "The learned potential PET-MAD, finite-difference Hessian to precondition DFT's steps, 2 runs (44 atoms): 28 to 34 s each on 4 vCPUs (AMD EPYC).", "Our DFT code, r²SCAN single point, 5 runs (44 atoms, 4×4×4 k-mesh): 26 to 87 s each on 16 vCPUs (AMD EPYC), summing to 3.6 min.", "Together these used 76 vCPU-minutes."]}}